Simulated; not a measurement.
{"formula": "La8PdGe2", "space_group": "C2/m", "property": "relaxed structure and formation energy", "method": {"name": "r²SCAN", "program": "dft", "known_error": "On alloys and other crystals with few anions or none in our tests, it missed measured formation enthalpies by 0.05 eV per atom and volumes by 1.5% on average. Its competing phases and elements may have used any of our builds. Put on one zero, their energies agreed within 0.13 meV per atom in nine of ten, but about one magnetic run in fifty ended in another state."}, "notes": ["A learned potential took the relaxation's first steps, and DFT finished it. No distortion of lower symmetry was looked for, except any that an order of spins or orbitals brings, so the crystal may be unstable against one.", "The hull is built from a list of measured and predicted phases of these elements, in the same method. Most of those were relaxed by a learned potential and then loosely by DFT, which in a few left the potential's cell as it was.", "In our tests the cohesive energies of 22 transition metals missed by 0.4 eV per atom on average, and a compound carries its elements' errors in proportion.", "The states at the Fermi level are averaged over about 0.1 eV.", "A label such as La1 counts that element's sites, in the structure's order.", "The formation energy is relative to double hcp La, fcc Pd (ferromagnetic in r²SCAN, unlike the real metal; the moments lower that metal by about 10 meV per Pd atom) and diamond Ge.", "Our list of phases has no other structure of this formula, so none was compared."], "caution": "Some of these results are doubtful; see the notes after them.", "values": {"formation_energy_eV_per_atom": -0.505, "energy_above_hull_meV_per_atom": 78, "cohesive_energy_eV_per_atom": 4.44, "band_gap_eV": 0.0, "states_at_fermi_level_per_eV_per_atom": 0.95, "unenhanced_sommerfeld_coefficient_mJ_per_K2_per_mol_of_atoms": 2.24, "density_g_per_cm3": 6.66, "volume_Å3_per_atom": 30.91, "magnetic_order": "antiferromagnetic", "kind_of_order_is_decided_in_this_method": false, "net_moment_μB_per_formula_unit": 0.0, "dimensions_of_bonding": 3, "is_polar": false, "nearest_neighbours_Å": {"La–Pd": 2.98, "La–Ge": 3.19}, "neighbours": {"La1": "2 Ge at 3.35 Å, 10 La at 3.43 to 4.13 Å and 1 Pd at 3.63 Å", "La2": "1 Pd at 3.10 Å, 3 Ge (2 at 3.19 and 1 at 3.24 Å) and 9 La at 3.51 to 4.16 Å", "La3": "3 Ge (1 at 3.19 and 2 at 3.29 Å) and 8 La at 3.45 to 3.92 Å", "La4": "2 Pd at 2.98 Å, 1 Ge at 3.23 Å and 7 La at 3.43 to 3.80 Å", "Pd": "8 La (4 at 2.98, 2 at 3.10 and 2 at 3.63 Å) [distorted cube]", "Ge": "9 La at 3.19 to 3.35 Å"}, "lowest_mixture_of_other_formulas": [{"formula": "La7Ge3", "space_group": "P6_3mc", "share_of_atoms": 0.606, "formation_energy_eV_per_atom": -0.696, "structure_is_from": "Alexandria"}, {"formula": "La7Pd3", "space_group": "P6_3mc", "share_of_atoms": 0.303, "formation_energy_eV_per_atom": -0.534, "structure_is_from": "the Materials Project"}, {"formula": "La", "share_of_atoms": 0.091}], "energy_above_that_mixture_meV_per_atom": 78}, "structure": {"cell": {"a": 19.21, "b": 4.779, "c": 7.593, "beta": 102.74}, "sites": [["La", "4i", 0.0893, 0, 0.4744], ["La", "4i", 0.1616, 0, 1.0011], ["La", "4i", 0.2868, 0, 0.6565], ["La", "4i", 0.4836, 0, 0.2217], ["Pd", "2a", 0, 0, 0], ["Ge", "4i", 0.3196, 0, 0.2626]], "relaxed_in": "r²SCAN", "before_relaxation": {"source": "a calculated one from the Alexandria database", "space_group": "C2/m", "cell": {"a": 19.38, "b": 4.933, "c": 7.28, "beta": 104.1}, "sites": [["La", "4i", 0.0928, 0, 0.4737], ["La", "4i", 0.1583, 0, 0.9912], ["La", "4i", 0.288, 0, 0.6712], ["La", "4i", 0.4805, 0, 0.2199], ["Pd", "2a", 0, 0, 0], ["Ge", "4i", 0.3175, 0, 0.2594]]}}, "notes_on_the_results": {"notes": ["Without a learned potential's first steps, DFT ends in a similar structure, which isn't clearly lower.", "The magnetic order is undecided, since the lowest states are too close to rank with confidence. DFT often gives a metal weak moments that the real one lacks, so this one's may not be real."]}, "run_times": {"relaxation_and_ground_state": ["The learned potential PET-MAD, first guess at the structure, which DFT may not use (11 atoms): 13 s on 4 vCPUs (AMD EPYC).", "r²SCAN single point, 6 runs (11 atoms): from 22 s (120 k-points, light settings) to 61 s (36 k-points, spin-polarised) on 4 vCPUs (AMD EPYC), summing to 3.5 min.", "r²SCAN single point, 33 runs: from 15 s (11 atoms, 135 k-points, spin-polarised, light settings) to 2.8 min (22 atoms, 144 k-points, spin-polarised) on 16 vCPUs (AMD EPYC), summing to 26 min.", "r²SCAN relaxation, 3 runs (11 atoms): from 15 s (48 k-points, 7 steps) to 3.8 min (135 k-points, spin-polarised, 14 steps) on 16 vCPUs (AMD EPYC), summing to 4.4 min.", "r²SCAN single point with band energies (22 atoms, 144 k-points, bands at 132 k-points, spin-polarised): 5.5 min on 16 vCPUs (AMD EPYC).", "Together these used 9.8 vCPU-hours."]}}